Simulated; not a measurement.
{"formula": "Sb2OSe2", "space_group": "C2/m", "property": "large polarons", "method": {"name": "r²SCAN+rVV10, by Fröhlich's model and Feynman's solution of it, from the band masses, the Born charges and the vibrations at Γ, with the response to a field in r²SCAN", "program": "dft", "known_error": "In our tests on six simple semiconductors and halides, the electrons' coupling lay within 20% of the value that follows from measurements in five (listed by Devreese, arXiv:cond-mat/0004497) and was half of it in CuCl (whose measured phonon we took from memory), and holes, edges of d or f bands and compounds of Pb, Bi or Po weren't tested."}, "notes": ["Spin–orbit coupling is left out. Where an edge is made of the levels of Sb or Se, other than s levels, it can change that carrier's mass severalfold, and the other values change with the mass.", "Masses are in electron masses, at the polar phonons' energy from each band edge, and α is the Fröhlich coupling. The model leaves out short-range forces, which can trap a carrier whatever its α.", "Here k is in the reciprocal vectors of the cell that is given.", "The remaining notes are on the crystal's structure and ground state.", "Without spin–orbit coupling, a narrow gap in r²SCAN+rVV10 of a compound of Sb, Te, Hg or Tl can be too wide as well as too narrow."], "caution": "Some of these results are doubtful; see the notes after them.", "values": {"electron_frohlich_coupling": 1.41, "electron_polaron_binding_meV": 36, "electron_polaron_mass_m_e": 0.54, "hole_frohlich_coupling": null, "hole_polaron_binding_meV": null, "hole_polaron_mass_m_e": null, "mean_longitudinal_polar_phonon_meV": 24}, "structure": {"cell": {"a": 11.375, "b": 4.106, "c": 10.528, "beta": 103.53}, "sites": [["Sb", "4i", 0.1144, 0, 0.3786], ["Sb", "4i", 0.2009, 0, 0.8713], ["O", "4i", 0.2587, 0, 0.0677], ["Se", "4i", 0.3462, 0, 0.413], ["Se", "4i", 0.413, 0, 0.8119]], "relaxed_in": "r²SCAN+rVV10", "starting_structure": "a calculated one, made by putting other elements into a structure from the Materials Project or the Crystallography Open Database and relaxing it with the learned potential PET-OMat"}, "ground_state": {"method": "r²SCAN+rVV10", "program": "dft", "energy_above_hull_meV_per_atom": 6, "magnetic_order": "none"}, "notes_on_the_results": {"notes": ["ε∞ is 10.03 and ε₀ is 61.2, and 1/ε∞ − 1/ε₀, as a mean over directions, is 0.0727. The longitudinal polar modes that screen most lie between 10 and 70 meV. One mean stands for them only roughly.", "Electrons, at the zone-boundary point k = (1, 0, −0.5): the conductivity mass is 0.35, and α uses ⟨√m⟩² = 0.59. Summed over the polar modes, α is 1.41, and with a mean phonon of 25 meV the length √(ħ/2mω) is 15.9 Å. The polaron is bound by 36.5 meV, and its mass is 0.54. With the band's anisotropy, the coupling is taken to add to the polaron's mass as α = 2.23 would in a round band. By direction and band, the masses run from about 0.13 to 2.8 or more, so one mass stands for them only roughly.", "Holes, at a point near k = (0.87, 0.27, −0.47): the conductivity mass is 0.83, and α uses ⟨√m⟩² = 1.0. Summed over the polar modes, α is 1.80, and with a mean phonon of 23 meV the length √(ħ/2mω) is 12.7 Å. The polaron is bound by 43.4 meV, and its mass is 1.3. With the band's anisotropy, the coupling is taken to add to the polaron's mass as α = 2.42 would in a round band. By direction and band, the masses run from about 0.41 to 4.2 or more, so one mass stands for them only roughly. None of these numbers for the holes counts as a value, since in r²SCAN+rVV10 another valley at a point near k = (0.32, 0.02, 0.33), or a flat stretch of the band, lies within 0.05 eV of their edge, and the model leaves that out.", "With so narrow a calculated gap, ε∞ and a light band's mass can be far off, and the polarons' values with them."]}, "run_times": {"this_property": ["r²SCAN+rVV10 finite-difference Γ-point phonons with their ground state, 2 runs (10 atoms): 1.7 min (96 k-points) and 6.9 min (384 k-points) on 16 vCPUs (Intel Xeon).", "r²SCAN DFPT permittivity and Born charges with their ground state (10 atoms, 96 k-points, further k-points of its own for the field's response): 49 s on 16 vCPUs (AMD EPYC).", "r²SCAN+rVV10 single point with band energies, 2 runs (10 atoms, 48 k-points): 8 s (bands at 105 k-points) and 40 s (bands at 393 k-points) on 16 vCPUs.", "r²SCAN+rVV10 single point with band energies, 4 runs (10 atoms, 48 k-points): from 12 s (bands at 15 k-points) to 21 s (bands at 41 k-points) on 4 vCPUs (Intel Xeon), summing to 64 s.", "Together these used 2.8 vCPU-hours."]}}